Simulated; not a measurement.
{"formula": "Ca3GaAlGe2", "space_group": "Imm2", "property": "orbital make-up of the electronic states", "method": {"name": "r²SCAN, with Löwdin's projections of the states", "program": "our DFT code", "known_error": "In our tests on 61 crystals, our DFT code and VASP agreed within 0.05 eV on a centre and 1 point on a share nine times in ten, but another choice of orbitals often changes a share by 10 to 60% of itself, and typically moves a centre by 0.1 eV, or by 0.3 for an early metal's d and 0.7 for a metal's p."}, "notes": ["Our DFT code projects the states on free atoms' orbitals, made orthogonal by Löwdin's method, and our own script averages over energy, so counts and shares are approximate.", "A shell's centre is the mean energy of the middle 80% of its filled states, over all its element's atoms, and its marks are the means around their 10% and 90% points. Its count includes its share of the bonds, so a formally empty shell has one too.", "Energies are from the Fermi level, and states are counted down to −17 eV. A shell may have gaps between its marks, so its centre is a mean and needn't be a level. Weight in a distant band can pull a mark far out, and the centre too.", "Densities of states are of both spins, and are converged to about 5%, except beside narrow peaks and in dips. Those at the Fermi level are averaged over about 0.1 eV, so beside a steep edge they take in its tail.", "The rest of the states lies in shells that aren't named, such as most elements' outer s, or in no orbital, as between the atoms. Most metals' empty p shells aren't projected on, so their neighbours' counts and shares take in part of that weight.", "The empty d shell of Ca is projected on for the shares, and not for the counts.", "The d shell of Ca is wide enough to take in part of the neighbours' states, so its weight at the Fermi level can be too high."], "values": {"filled_shells": {"Ga 4s": {"electrons_per_atom": 1.2, "centre_eV": -7.05, "lower_mark_eV": -9.9, "upper_mark_eV": -3.4}, "Ga 4p": {"electrons_per_atom": 2.7, "centre_eV": -2.86, "lower_mark_eV": -7.9, "upper_mark_eV": -0.7}, "Al 3p": {"electrons_per_atom": 2.5, "centre_eV": -3.08, "lower_mark_eV": -8.4, "upper_mark_eV": -0.7}, "Ge 4s": {"electrons_per_atom": 1.5, "centre_eV": -8.56, "lower_mark_eV": -9.9, "upper_mark_eV": -4.4}, "Ge 4p": {"electrons_per_atom": 3.7, "centre_eV": -2.29, "lower_mark_eV": -4.8, "upper_mark_eV": -1.0}}, "states_at_the_fermi_level_per_eV_per_atom": 0.24, "mean_states_per_eV_per_atom_in_ranges_from_the_fermi_level": {"−1.5 to 0 eV": 0.4, "−0.3 to 0 eV": 0.25, "0 to 0.3 eV": 0.22, "0 to 1.5 eV": 0.43}, "shares_at_the_fermi_level_percent": {"Ca 3d": 49, "Ge 4p": 17, "Ga 4p": 13, "Al 3p": 12, "Ga 4s": 2, "the rest": 8}, "states_at_the_fermi_level_per_eV_per_atom_of_its_element": {"Ca 3d": 0.27, "Ga 4s": 0.039, "Ga 4p": 0.21, "Al 3p": 0.2, "Ge 4s": 0.002, "Ge 4p": 0.14}}, "structure": {"cell": {"a": 4.092, "b": 4.54, "c": 18.354}, "sites": [["Ca", "2a", 0, 0, 0], ["Ca", "2a", 0, 0, 0.3693], ["Ca", "2b", 0, 0.5, 0.6803], ["Ga", "2b", 0, 0.5, 0.1171], ["Al", "2b", 0, 0.5, 0.2505], ["Ge", "2a", 0, 0, 0.5385], ["Ge", "2a", 0, 0, 0.8284]], "relaxed_in": "r²SCAN", "starting_structure": "a calculated one from the Open Quantum Materials Database"}, "ground_state": {"method": "r²SCAN", "program": "our DFT code", "energy_above_hull_meV_per_atom": 0, "magnetic_order": "none"}, "notes_on_the_results": {"notes": ["Within 1.5 eV of the Fermi level the density of states, per eV and atom and averaged over about 0.1 eV, is highest (0.74) at −1.35 eV. Within 1.5 eV of the Fermi level it is lowest (0.20) at −0.35 eV."]}, "run_times": {"this_property": ["Our DFT code, r²SCAN single point with density of states, 2 runs (7 atoms, 9×9×9 k-mesh, 17×17×17 k-mesh for the density of states): 54 to 66 s each on 16 vCPUs (AMD EPYC).", "Of these, the runs added for the analysis of the shells (methods run: r²SCAN) used 18 vCPU-minutes.", "Of these, the runs added for the analysis of the Fermi level (methods run: r²SCAN) used 14 vCPU-minutes.", "A calculation may also rest on runs that weren't added for it."]}}